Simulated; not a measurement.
{"layers_of": "P", "formula": "P", "series": "Only the coverage changes.", "face": "NiAl(110)", "about": "Part of a network of reactions for the thermal atomic layer deposition of NiAl on itself. The slab was cut from the crystal at rev-vdW-DF2's lattice (a = 2.881 Å), and is 6.2 Å thick, with its lowest 50% of atoms held and Al and Ni outermost. In rev-vdW-DF2 it had the lowest surface energy of 8 endings of 5 low-index faces that aren't polar, each in its smallest cell, at chemical potentials midway between those of the film's equilibria with its two neighbouring solids. In rev-vdW-DF2's tests of this slab with Cl, CO and an adatom, a finer k-mesh than the energies' moved an energy of adsorption by up to 0.02 eV (1.2%), a wider cell (where the site was the same) by 0.01 eV (1.1%), and more held layers by 0.04 eV (2.9%), where the percentages are of those energies' mean size.", "method": "Plane-wave PAW DFT in our DFT code. rev-vdW-DF2 made the structures and vibrations, from starts that learned potentials proposed, and r²SCAN+rVV10, optB88-vdW and RPBE are single points on those structures. optB88-vdW is close kin to rev-vdW-DF2, so their agreement shows little. RPBE has no dispersion, so it binds large fragments too weakly, to the slab and to each other. A star marks what is adsorbed. Energies are electronic, with no zero-point energy unless they say so. PET-MAD ran with D3 dispersion. The slab is Al32Ni32, with its lowest 32 atoms held, in a cell of 0.94 nm² by 22.5 Å, with a dipole correction. Its k-mesh is 2×2 shifted for structures and 3×3 for energies, which are extrapolated from a Gaussian smearing of 0.2 eV. Each energy had a search for lower electronic states. rev-vdW-DF2's also tested for a magnet, and the other methods have spin only where it found one. Each layer is the lowest that was found with every copy whole and touching the slab, and with no atom of the slab over about 1.8 Å from its site. It has to repeat with the cell, so an order that doesn't fit is missed. Copies may not come within bonding distance, of about 1.25 single bonds, except by metal, Si or B atoms, or as bare P. Nothing here tests a layer against breaking up, or against a compound of the film.", "known_errors": ["Against 9 binding energies of H, O and small molecules on Ru, Rh and Ir, derived from measurements, the mean absolute error was 0.33 eV (29% of the mean size) in rev-vdW-DF2, 0.49 (43%) in r²SCAN+rVV10, 0.33 (29%) in optB88-vdW and 0.29 (25%) in RPBE. In rev-vdW-DF2, all of them were too strong. RPBE's error is mostly that of NH₃ and two alkanes, which it binds too weakly or not at all. In rev-vdW-DF2, 7 differences between them of over 0.2 eV (0.61 on average) were 25% off, and 100% had the right sign. So rev-vdW-DF2 missed our pass mark (0.2 eV and 25%, with differences under 50% off and 85% right in sign). Trends between faces are barely tested. No measured case had a halogen, a precursor or a large ligand, or was on Mo or a compound.", "Against the 7 densest layers seen in vacuum on Ru and Rh, the mean absolute error was 0.10 of a layer (17% of the mean size) in rev-vdW-DF2, 0.14 (23%) in r²SCAN+rVV10, 0.10 (17%) in optB88-vdW and 0.08 (14%) in RPBE. Ours end where one more molecule binds by under 30 kT, partly at assumed temperatures, and Cl's and Br's were 56% and 31% too dense in rev-vdW-DF2, though slow sticking may limit the measured ones. Against 2 measured falls of binding with coverage on Ru, the mean absolute error was 0.18 eV (41% of the mean size) in rev-vdW-DF2, 0.15 (34%) in r²SCAN+rVV10, 0.18 (40%) in optB88-vdW and 0.07 (16%) in RPBE. So rev-vdW-DF2 met our pass mark (20% in the layers, and 0.2 eV and 50% in the falls). No measured case was of a large ligand, or on Mo or a compound.", "For 42 random fragments and faces, a search twice as long from another seed differed by 0.010 eV a copy on average over 216 counts (4% of their mean change with coverage), and 0.24 at worst, where no atom of the slab had moved by over 0.8 Å. Where one had, it was 0.037 eV a copy on average over 69 counts (11% of their mean change with coverage), and 0.23 at worst.", "In 54 random cases with no spin in the narrower cells, VASP's r²SCAN+rVV10 gave the changes in a copy's mean energy with coverage within 0.011 eV of this program's on average (2.4% of their mean size), and 0.05 eV at worst."], "search": "At each count the learned potential PET-MAD began 64 to 96 relaxations, of ordered and random arrangements and of changes to the lowest. Another learned potential also ranked the lowest, with short anneals. DFT relaxed up to 4 of each count, and a lower one may exist.", "reaction": "PH3(g) → P* + 1.5 H2(g)", "how_to_read": "A further copy's energy is the mean for those added since the row before. Structures have z from the clean slab's highest atom. Only the last listed copy vibrates, with everything else still, and it needn't be a typical one.", "clean_face_in_rev-vdW-DF2": {"sides_Å": [[9.98, 0.0], [-3.33, 9.41]], "repeats_of_its_smallest_cell": 8, "work_function_eV": 4.89, "highest_atoms_Å": "Al 5.82 4.70 -2.10; Al 0.83 4.70 -2.10; Al 4.16 2.35 -2.10; Al 7.48 0.00 -2.10; Al 9.15 2.35 -2.10; Al 2.49 0.00 -2.10; Al 2.49 7.06 -2.10; Al 7.48 7.06 -2.10; Ni 4.99 7.06 -2.13; Ni 0.00 7.06 -2.13; Ni 3.33 4.70 -2.13; Ni 6.65 2.35 -2.13; Ni 8.32 4.70 -2.13; Ni 1.66 2.35 -2.13; Ni 4.99 0.00 -2.13; Ni 9.98 0.00 -2.13; Al 4.16 5.88 0.00; Al -0.83 5.88 0.00; Al 2.49 3.53 0.00; Al 5.82 1.18 0.00; Al 7.48 3.53 0.00; Al 0.83 1.18 0.00; Al 0.83 8.23 0.00; Al 5.82 8.23 0.00; Ni 6.65 5.88 -0.18; Ni 1.66 5.88 -0.18; Ni 4.99 3.53 -0.18; Ni 8.32 1.18 -0.18; Ni 0.00 3.53 -0.18; Ni 3.33 1.18 -0.18; Ni 3.33 8.23 -0.18; Ni -1.66 8.23 -0.18"}, "layers": [{"copies": 1, "per_nm²": 1.1, "each_further_copy_eV": {"rev-vdW-DF2": -1.07, "r²SCAN+rVV10": -1.17, "optB88-vdW": -1.02, "RPBE": -0.68, "range": "0.49 eV, 50% of their mean size (0.15 eV without RPBE)", "signs": "agree"}, "in_rev-vdW-DF2": {"copies_by_their_bonds": {"P to 2 Al and 2 Ni": 1}, "bonds_to_the_slab_Å": {"P–Al": "2.45", "P–Ni": "2.23"}, "mean_bader_charge_e": -1.04, "work_function_eV": 5.02, "largest_move_of_a_slab_atom_Å": 0.31, "the_last_copy's_wavenumbers_cm-1": "216 254 273", "structure_Å": "P -0.83 2.35 1.37"}}, {"copies": 4, "per_nm²": 4.3, "each_further_copy_eV": {"rev-vdW-DF2": -1.02, "r²SCAN+rVV10": -1.11, "optB88-vdW": -0.96, "RPBE": -0.66, "range": "0.45 eV, 48% of their mean size (0.15 eV without RPBE)", "signs": "agree"}, "mean_of_all_copies_eV": {"rev-vdW-DF2": -1.03, "r²SCAN+rVV10": -1.13, "optB88-vdW": -0.98, "RPBE": -0.67}, "in_rev-vdW-DF2": {"copies_by_their_bonds": {"P to 2 Al and 2 Ni": 4}, "bonds_to_the_slab_Å": {"P–Al": "2.48", "P–Ni": "2.24"}, "to_the_nearest_other_copy_Å": "4.07", "mean_bader_charge_e": -0.9, "work_function_eV": 5.43, "largest_move_of_a_slab_atom_Å": 0.1, "the_last_copy's_wavenumbers_cm-1": "197 217 301", "structure_Å": "P -0.83 9.41 1.52; P 2.49 7.06 1.52; P 5.82 4.70 1.52; P -0.83 2.35 1.52"}}, {"copies": 6, "per_nm²": 6.4, "each_further_copy_eV": {"rev-vdW-DF2": -0.65, "r²SCAN+rVV10": -0.64, "optB88-vdW": -0.57, "RPBE": -0.21, "range": "0.44 eV, 85% of their mean size (0.08 eV without RPBE)", "signs": "agree"}, "mean_of_all_copies_eV": {"rev-vdW-DF2": -0.91, "r²SCAN+rVV10": -0.96, "optB88-vdW": -0.84, "RPBE": -0.51}, "in_rev-vdW-DF2": {"copies_by_their_bonds": {"P to 2 Al and 2 Ni": 6}, "bonds_to_the_slab_Å": {"P–Al": "2.50 to 2.62", "P–Ni": "2.23 to 2.29"}, "to_the_nearest_other_copy_Å": "2.98 to 2.99", "mean_bader_charge_e": -0.75, "work_function_eV": 5.54, "largest_move_of_a_slab_atom_Å": 0.13, "the_last_copy's_wavenumbers_cm-1": "168 204 303", "structure_Å": "P 7.53 0.10 1.57; P 0.76 4.63 1.57; P 5.91 4.64 1.63; P 4.11 2.26 1.57; P 2.41 7.11 1.63; P -2.42 7.13 1.57"}}, {"copies": 8, "per_nm²": 8.5, "each_further_copy_eV": {"rev-vdW-DF2": -0.56, "r²SCAN+rVV10": -0.54, "optB88-vdW": -0.48, "RPBE": -0.14, "range": "0.42 eV, 98% of their mean size (0.08 eV without RPBE)", "signs": "agree"}, "mean_of_all_copies_eV": {"rev-vdW-DF2": -0.82, "r²SCAN+rVV10": -0.86, "optB88-vdW": -0.75, "RPBE": -0.42}, "in_rev-vdW-DF2": {"copies_by_their_bonds": {"P to 2 Al and 2 Ni": 6, "P to 1 Al and 1 Ni": 2}, "bonds_to_the_slab_Å": {"P–Al": "2.37 to 2.98", "P–Ni": "2.24 to 2.36"}, "to_the_nearest_other_copy_Å": "2.26 to 2.95", "contacts_of_bonding_length_between_copies": {"P–P": 4}, "mean_bader_charge_e": -0.6, "work_function_eV": 5.3, "largest_move_of_a_slab_atom_Å": 0.19, "the_last_copy_is_bonded": "P to 1 Al and 1 Ni", "the_last_copy's_wavenumbers_cm-1": "232 259 272", "structure_Å": "P 5.82 4.67 1.67; P 2.52 -0.05 1.67; P 7.69 -0.15 1.51; P 0.36 4.87 1.63; P -0.66 2.51 1.64; P 2.46 7.00 1.67; P 5.18 2.45 1.91; P 2.94 2.20 1.96"}}, {"copies": 10, "per_nm²": 10.7, "each_further_copy_eV": {"rev-vdW-DF2": -0.32, "r²SCAN+rVV10": -0.26, "optB88-vdW": -0.21, "RPBE": 0.12, "range": "0.44 eV, 193% of their mean size (0.11 eV without RPBE)", "signs": "differ, but only by RPBE's"}, "mean_of_all_copies_eV": {"rev-vdW-DF2": -0.72, "r²SCAN+rVV10": -0.74, "optB88-vdW": -0.64, "RPBE": -0.31}, "in_rev-vdW-DF2": {"copies_by_their_bonds": {"P to 2 Al and 2 Ni": 4, "P to 1 Al and 2 Ni": 4, "P to 2 Al and 1 Ni": 2}, "bonds_to_the_slab_Å": {"P–Al": "2.44 to 2.83", "P–Ni": "2.24 to 2.61"}, "to_the_nearest_other_copy_Å": "2.27 to 2.85", "contacts_of_bonding_length_between_copies": {"P–P": 6}, "mean_bader_charge_e": -0.52, "work_function_eV": 5.16, "largest_move_of_a_slab_atom_Å": 0.3, "the_last_copy_is_bonded": "P to 2 Al and 2 Ni", "the_last_copy's_wavenumbers_cm-1": "196 207 286", "structure_Å": "P 4.04 9.24 1.68; P 0.51 4.88 1.79; P 6.09 4.04 1.82; P 4.27 2.53 1.68; P 2.23 7.72 1.82; P -2.18 6.88 1.79; P 2.72 5.51 2.08; P 5.59 6.24 2.08; P -0.95 9.44 1.56; P -0.71 2.32 1.56"}}, {"copies": 12, "per_nm²": 12.8, "each_further_copy_eV": {"rev-vdW-DF2": -0.17, "r²SCAN+rVV10": -0.07, "optB88-vdW": -0.08, "RPBE": 0.27, "range": "0.44 eV, 298% of their mean size (0.10 eV without RPBE)", "signs": "differ, but only by RPBE's"}, "mean_of_all_copies_eV": {"rev-vdW-DF2": -0.63, "r²SCAN+rVV10": -0.63, "optB88-vdW": -0.55, "RPBE": -0.22}, "in_rev-vdW-DF2": {"copies_by_their_bonds": {"P to 1 Al and 2 Ni": 6, "P to 2 Al and 2 Ni": 2, "P to 1 Al and 1 Ni": 2, "P to 2 Al and 1 Ni": 2}, "bonds_to_the_slab_Å": {"P–Al": "2.42 to 2.83", "P–Ni": "2.25 to 2.78"}, "to_the_nearest_other_copy_Å": "2.21 to 2.75", "contacts_of_bonding_length_between_copies": {"P–P": 11}, "mean_bader_charge_e": -0.39, "work_function_eV": 4.89, "largest_move_of_a_slab_atom_Å": 0.23, "the_last_copy_is_bonded": "P to 2 Al and 1 Ni", "the_last_copy's_wavenumbers_cm-1": "200 207 283", "structure_Å": "P 0.69 4.97 1.64; P 5.41 4.73 2.00; P -1.30 10.10 1.92; P 7.25 7.39 1.98; P 5.51 2.48 2.13; P 7.62 5.16 2.09; P 3.29 2.51 1.95; P -1.01 2.42 1.58; P 4.57 9.30 1.76; P 2.67 6.55 1.77; P -0.55 8.00 2.13; P 2.34 8.79 2.04"}}, {"copies": 14, "per_nm²": 14.9, "each_further_copy_eV": {"rev-vdW-DF2": 0.03, "r²SCAN+rVV10": 0.11, "optB88-vdW": 0.05, "RPBE": 0.43, "range": "0.40 eV, 258% of their mean size (0.08 eV without RPBE)", "signs": "too near zero to tell"}, "mean_of_all_copies_eV": {"rev-vdW-DF2": -0.53, "r²SCAN+rVV10": -0.52, "optB88-vdW": -0.46, "RPBE": -0.12}, "in_rev-vdW-DF2": {"copies_by_their_bonds": {"P to 2 Al and 2 Ni": 8, "P to 1 Al": 3, "no bond to the slab": 3}, "bonds_to_the_slab_Å": {"P–Al": "2.40 to 2.96", "P–Ni": "2.20 to 2.45"}, "to_the_nearest_other_copy_Å": "2.21 to 2.55", "contacts_of_bonding_length_between_copies": {"P–P": 16}, "mean_bader_charge_e": -0.29, "work_function_eV": 5.04, "largest_move_of_a_slab_atom_Å": 0.33, "the_last_copy_is_bonded": "P to 2 Al and 2 Ni", "the_last_copy's_wavenumbers_cm-1": "180 210 289", "structure_Å": "P 1.18 8.21 2.89; P 4.24 9.34 1.52; P 1.26 4.53 1.72; P 6.05 8.82 2.99; P 5.83 0.60 2.92; P -1.06 5.88 2.64; P -0.56 9.26 1.75; P 5.90 4.69 1.57; P 4.32 2.01 1.83; P 7.34 7.31 1.73; P -0.90 2.67 1.72; P 7.71 4.04 2.96; P 0.65 1.21 2.61; P 2.54 6.73 1.75"}}, {"copies": 16, "per_nm²": 17.0, "each_further_copy_eV": {"rev-vdW-DF2": -0.12, "r²SCAN+rVV10": -0.04, "optB88-vdW": 0.02, "RPBE": 0.34, "range": "0.46 eV, 354% of their mean size (0.14 eV without RPBE)", "signs": "differ, but only by RPBE's"}, "mean_of_all_copies_eV": {"rev-vdW-DF2": -0.48, "r²SCAN+rVV10": -0.46, "optB88-vdW": -0.4, "RPBE": -0.07}, "in_rev-vdW-DF2": {"copies_by_their_bonds": {"P to 2 Al and 2 Ni": 8, "P to 1 Al": 4, "no bond to the slab": 4}, "bonds_to_the_slab_Å": {"P–Al": "2.52 to 2.80", "P–Ni": "2.26 to 2.31"}, "to_the_nearest_other_copy_Å": "2.23 to 2.28", "contacts_of_bonding_length_between_copies": {"P–P": 24}, "mean_bader_charge_e": -0.26, "work_function_eV": 5.08, "largest_move_of_a_slab_atom_Å": 0.2, "the_last_copy_is_bonded": "P to 2 Al and 2 Ni", "the_last_copy's_wavenumbers_cm-1": "222 263 300", "structure_Å": "P 3.91 2.36 1.69; P 4.25 9.18 1.69; P -2.74 7.06 1.69; P 0.92 4.47 1.69; P 4.18 5.94 2.54; P 7.85 4.04 2.96; P 0.87 1.23 2.55; P 1.20 8.74 2.96; P -0.87 5.83 2.55; P 2.13 3.02 2.96; P 5.79 1.12 2.55; P 5.46 7.72 2.96; P 9.06 2.58 1.69; P -0.58 9.40 1.69; P 2.41 7.29 1.69; P 6.07 4.69 1.69"}}], "denser_layers": "With 17 copies PET-MAD's relaxations left no such layer: a copy rose out of contact with the slab (31 starts); one of the slab's atoms left its site (1 start). DFT didn't try that count. So the last row is where the search ended, and a real layer may saturate before or after it.", "whether_the_methods_agree_on_further_copies": {"margin_eV": 0.05, "on_each_member's_sign": {"agree": 4, "disagree": 3, "too_close_to_tell": 1}, "on_each_pair's_order": {"agree": 25, "disagree": 0, "too_close_to_tell": 3}}, "run_times": ["a search for a fragment's layers with the learned potential PET-MAD (84 atoms): 1,216 s on 16 vCPUs (AMD EPYC).", "anneals by molecular dynamics, and relaxations with a learned potential, and not DFT, 8 runs (65 to 80 atoms): 79 to 101 s each on one shared H100.", "relaxations with a learned potential, and not DFT, 8 runs (65 to 80 atoms): 1 to 2 s each on one shared H100.", "rev-vdW-DF2 relaxation of a slab in our DFT code, 32 runs (64 to 80 atoms): 23 to 124 s each on 16 vCPUs (AMD EPYC, Intel Xeon).", "rev-vdW-DF2 single point on a slab in our DFT code, with a search for lower electronic states, 10 runs (64 to 80 atoms): 11 to 250 s each on 16 vCPUs (AMD EPYC).", "r²SCAN+rVV10 single point on a slab in our DFT code, with a search for lower electronic states, 9 runs (64 to 80 atoms): 71 to 106 s each on 16 vCPUs (AMD EPYC).", "optB88-vdW single point on a slab in our DFT code, with a search for lower electronic states, 9 runs (64 to 80 atoms): 18 to 41 s each on 16 vCPUs (AMD EPYC).", "RPBE single point on a slab in our DFT code, with a search for lower electronic states, 9 runs (64 to 80 atoms): 17 to 34 s each on 16 vCPUs (AMD EPYC).", "rev-vdW-DF2 force constants of an adsorbate by finite differences in our DFT code, 8 runs (65 to 80 atoms): 65 to 77 s each on 16 vCPUs (AMD EPYC)."]}